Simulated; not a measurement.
{"formula": "Ni2TiIn", "space_group": "Fm-3m", "property": "relaxed structure and ground state", "method": {"name": "HSEsol", "program": "dft", "in_general": "The crystal is relaxed with density functional theory in a plane-wave PAW code, using HSEsol, a hybrid of PBEsol with a quarter of exact exchange at short range, with spin. DFT starts from a learned potential's guess (PET-MAD or PET-OMat) where that lies near the starting structure, and from the starting structure too where the guess goes far. A few collinear magnetic orders are tried wherever a moment survives, and the relaxation keeps the starting symmetry unless such an order lowers it. All this is at 0 K, for perfectly ordered crystals, without zero-point energy, spin–orbit coupling, a Hubbard U or long-range dispersion forces. Here r²SCAN relaxes each crystal first and searches its magnetic orders. HSEsol then relaxes it again on a coarser k-mesh, and its energy is corrected to the usual mesh by the change that r²SCAN shows between the two. In HSE06, where we tested it, that leaves an error of about 2 meV per atom in an insulator, and up to 20 in a metal. Where both functionals give a crystal no moments and a gap of over 0.15 eV, and r²SCAN shows that the coarser mesh displaces its structure, that is corrected in the same way.", "caveats": ["Elemental Ni's magnetic order and energy are in doubt, since its d orbitals have several states. In our tests in HSE06, a ferromagnet of lower symmetry lay 0.05 eV per atom below the cubic one that was compared.", "HSEsol keeps HSE06's screening length, which HSE06's authors chose partly by its agreement with 13 solids' measured band gaps."]}, "notes": ["HSEsol began from r²SCAN's result, and ran on a coarser k-mesh. Its energy is corrected to the usual mesh by the change that r²SCAN shows between the two, which in a metal leaves it uncertain by 5 to 20 meV per atom.", "Elemental Ni's magnetic order and energy are in doubt, since its d orbitals have several states. In our tests in HSE06, a ferromagnet of lower symmetry lay 0.05 eV per atom below the cubic one that was compared."], "values": {"volume_Å3_per_atom": 13.51, "density_g_per_cm3": 8.6, "formation_energy_eV_per_atom": -0.419, "band_gap_eV": 0.0, "magnetic_order": "none"}, "structure": {"cell": {"a": 6.002}, "sites": [["Ni", "8c", 0.25, 0.25, 0.25], ["Ti", "4a", 0, 0, 0], ["In", "4b", 0.5, 0.5, 0.5]], "relaxed_in": "HSEsol", "starting_structure": "a calculated one from the Materials Project", "before_relaxation": {"space_group": "Fm-3m", "cell": {"a": 6.126}, "sites": [["Ni", "8c", 0.25, 0.25, 0.25], ["Ti", "4a", 0, 0, 0], ["In", "4b", 0.5, 0.5, 0.5]]}}, "notes_on_the_results": {"notes": ["Relaxed Ni₂TiIn: space group Fm-3m, 4 atoms in the primitive cell, 13.51 Å³ per atom, 8.60 g/cm³", "Neighbours: Ni has 4 Ti at 2.60 Å, 4 In at 2.60 Å and 6 Ni at 3.00 Å. Ti has 8 Ni at 2.60 Å and 6 In at 3.00 Å. In has 8 Ni at 2.60 Å and 6 Ti at 3.00 Å.", "Formation energy: −0.419 eV per atom, from ferromagnetic fcc Ni (space group Fm-3m), ω-Ti (space group P6/mmm, ferrimagnetic in the lowest state that our search found in HSEsol, unlike the real metal; HSEsol puts this form 27 meV per atom lower than hcp Ti) and tetragonal In (space group I4/mmm).", "Magnetism: no moments. No lower state with moments came from a search in r²SCAN, or from a start with high spins in HSEsol.", "r²SCAN had relaxed the crystal to 13.95 Å³ per atom.", "Band gap (HSEsol): none, so it is a metal."]}, "run_times": {"this_calculation": ["r²SCAN single point, 16 runs: from 3 s (4 atoms, 8×8×8 k-mesh, light settings) to 17 s (8 atoms, 256 k-points, spin-polarised, light settings) on 4 vCPUs, summing to 1.9 min.", "r²SCAN single point (8 atoms, 256 k-points, spin-polarised, light settings): 3 s on 16 vCPUs (AMD EPYC).", "r²SCAN relaxation (4 atoms, 9×9×9 k-mesh, 5 steps): 9 s on 4 vCPUs (Intel Xeon Platinum 8259CL).", "r²SCAN relaxation (4 atoms, 16×16×16 k-mesh, 2 steps): 7 s on 16 vCPUs (Intel Xeon).", "HSEsol single point, 3 runs (4 atoms, 7×7×7 k-mesh): from 41 s to 93 s (both of those: spin-polarised) on 16 vCPUs (Intel Xeon), summing to 3.0 min.", "HSEsol relaxation (4 atoms, 7×7×7 k-mesh, 4 steps): 82 s on 16 vCPUs (Intel Xeon).", "Together these used 81 vCPU-minutes."]}}